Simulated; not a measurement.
{"material": "amorphous In₆₆Sn₂₄W₁₀ oxide", "family": "amorphous oxide semiconductors", "design": {"base": "In", "second": "W", "second_percent": 10, "third": "Sn", "third_percent": 24, "fourth": null, "fourth_percent": 0}, "nominal_atomic_percent": {"In": 23.83, "O": 63.9, "Sn": 8.66, "W": 3.61}, "method": "One cell of this glass, which learned potentials quenched from the melt and DFT then relaxed. One cell's values scatter about the glass's. Springs kept the hot anions from pairing. So fast a quench leaves more disorder than a real glass has, and the composition may really crystallise or unmix. VASP then calculated the cells in r²SCAN+rVV10 at one k-point, without spin. A cell counts as relaxed if no force is over 0.15 eV/Å. A learned potential proposes how the ions follow a strain or a field, and directions in which it slides are pinned. That can leave one cell's modulus a fifth too high. The moduli are Voigt's averages, an upper bound. Neighbours are counted within 1.32 times the cation's usual distance to its three nearest anions, and their means are over the cations. The mean bond length averages each kind of bond's median. The formation energy is from the elements' crystals and molecules, whose runs had their own cutoff and k-meshes, with no correction. The electrons' responses are plain r²SCAN's. ε∞ is from our DFT code, by perturbation theory on a 3×3×3 mesh, with the cells as VASP had relaxed them. The ions' part of κ is VASP's, with Born charges from a finite field at one k-point. The spectrum is VASP's, of independent electrons on a 3×3×3 mesh, with the empty bands raised by HSE06's shift. Tauc's line is fitted where α is 30,000 to 200,000 per cm, and no gap is given where it ends well below the cells' lowest transitions. The index is at 633 nm, from our DFT code's ε∞, with that spectrum's dispersion.", "check_against_measurements": {"summary": "Against measurements on dense films and bulk glasses of oxides and oxynitrides, this method's mean error, and its root-mean-square error in a change, were: density 1% low and 5% (45 cases); Young's modulus 18% low and 21% (29 cases); index 1% high and 3% (34 cases); dielectric constant κ 3% low and 37% (76 cases); Tauc gap 13% low and 23% (31 cases, and 1 with no value). Over amorphous materials of all sorts, they were 1% high and 2% for 50 bond lengths, and 1% high and 13% for 53 coordination numbers. No formation energy or thermal conductivity was compared. Those cases had ε∞ from VASP's finite field at one k-point, so the index and κ with our DFT code's ε∞ haven't been compared with measurements.", "properties": {"density": {"bar": "met", "least_change_taken_as_resolved": "12%"}, "Young's modulus": {"bar": "missed, with an error in a change of 21% (23% among films), against a bar of 11% and 64% for predicting no change", "least_change_taken_as_resolved": "26%"}, "refractive index": {"bar": "missed, with an error in a change of 4.1% among films, against a bar of 3.5% and 19% for predicting no change", "least_change_taken_as_resolved": "7%"}, "dielectric constant κ": {"bar": "missed, with an error in a change of 37% (45% among films), against a bar of 15% and 90% for predicting no change", "least_change_taken_as_resolved": "57%"}, "mean bond length": {"bar": "missed, with an error in a change of 2.7% among films, against a bar of 2% and 22% for predicting no change", "least_change_taken_as_resolved": "4%"}, "mean coordination number": {"bar": "missed, with an error in a change of 13% (15% among films), against a bar of 10% and 69% for predicting no change", "least_change_taken_as_resolved": "17%"}}}, "atoms_in_the_cell": {"In": 24, "O": 64, "Sn": 8, "W": 4}, "density_g_per_cm3": 6.747, "youngs_modulus_gpa": 86.996, "mean_coordination": 5.611, "mean_bond_length_angstrom": 2.102, "formation_energy_ev_per_atom": -1.85, "static_dielectric_constant": 16.16, "refractive_index": 2.123, "tauc_gap_ev": 2.849, "bulk_modulus_gpa": 94.647, "shear_modulus_gpa": 32.297, "electronic_dielectric_constant": 4.284, "hse06_gap_between_levels_at_gamma_ev": 2.611, "failures": [], "structure_from_the_learned_potential": {"cubic_cell_side_angstrom": 11.077, "positions_angstrom": {"In": [[1.683, 9.753, 9.501], [10.165, 7.724, 8.77], [4.559, 5.088, 7.31], [9.109, 0.99, 2.491], [0.315, 0.994, 5.418], [6.387, 1.563, 9.014], [1.529, 9.206, 4.242], [3.405, 9.017, 1.544], [3.055, 6.768, 9.875], [5.343, 3.368, 3.201], [3.312, 0.878, 3.691], [7.628, 4.92, 5.016], [7.629, 9.048, 2.092], [9.848, 7.864, 5.133], [1.718, 7.146, 6.698], [10.642, 3.839, 3.173], [4.992, 7.081, 4.319], [10.877, 4.687, 6.412], [7.209, 7.57, 7.161], [5.826, 8.994, 10.371], [9.076, 10.725, 7.248], [10.5, 8.002, 1.465], [1.841, 6.275, 2.521], [10.811, 2.433, 8.762]], "O": [[3.896, 4.863, 9.293], [5.767, 0.251, 10.529], [6.97, 3.442, 9.825], [6.118, 5.272, 3.531], [7.271, 5.282, 0.943], [0.876, 2.995, 5.736], [4.039, 5.508, 5.318], [1.373, 8.359, 2.081], [10.521, 1.013, 7.291], [5.672, 8.308, 5.809], [10.489, 7.005, 10.709], [5.511, 9.682, 1.312], [6.873, 2.953, 4.721], [0.327, 3.207, 1.177], [7.84, 0.219, 5.557], [5.312, 6.968, 11.041], [5.346, 1.066, 4.27], [3.449, 8.777, 10.549], [8.045, 1.215, 0.453], [6.873, 2.342, 7.169], [7.214, 11.068, 2.585], [1.882, 5.109, 6.834], [9.512, 3.783, 7.735], [8.236, 6.697, 8.845], [9.0, 8.747, 7.078], [1.71, 10.953, 0.089], [6.009, 8.983, 8.345], [1.811, 1.874, 8.449], [3.833, 7.095, 2.551], [10.658, 6.714, 6.968], [9.645, 4.735, 4.763], [9.888, 10.373, 1.375], [2.903, 8.588, 5.804], [0.912, 4.072, 9.559], [10.31, 1.78, 3.875], [1.412, 1.061, 2.456], [8.177, 0.394, 8.962], [6.228, 2.481, 1.497], [3.911, 7.127, 7.914], [6.359, 7.5, 2.577], [10.906, 9.988, 5.137], [4.341, 1.983, 8.953], [9.242, 8.252, 3.063], [4.339, 0.861, 1.762], [1.385, 7.812, 8.756], [7.977, 6.924, 5.335], [9.37, 4.245, 10.435], [2.67, 2.413, 0.254], [3.436, 2.935, 3.695], [5.22, 0.341, 6.777], [0.782, 7.299, 4.63], [3.15, 10.363, 8.108], [8.803, 3.134, 2.285], [10.804, 5.774, 1.954], [6.692, 5.225, 7.188], [3.873, 3.082, 6.562], [1.997, 5.848, 0.365], [3.207, 9.956, 3.339], [2.412, 0.616, 5.587], [4.612, 4.713, 1.512], [7.868, 9.231, 11.047], [10.526, 9.769, 9.389], [10.707, 1.333, 10.6], [1.441, 4.703, 3.741]], "Sn": [[8.076, 4.732, 8.731], [9.215, 10.801, 10.59], [4.344, 9.008, 7.153], [3.369, 1.19, 7.295], [0.092, 5.079, 0.076], [2.585, 3.978, 5.219], [7.946, 3.353, 0.554], [2.828, 3.251, 9.52]], "W": [[5.982, 0.583, 1.229], [1.195, 1.518, 0.767], [5.753, 6.062, 1.481], [6.466, 1.344, 5.689]]}}, "structure_relaxed_by_dft": {"cubic_cell_side_angstrom": 11.038, "positions_angstrom": {"In": [[1.673, 9.744, 9.5], [10.063, 7.669, 8.785], [4.501, 5.11, 7.278], [9.072, 1.057, 2.522], [0.345, 1.103, 5.406], [6.377, 1.444, 8.859], [1.389, 9.191, 4.296], [3.382, 9.047, 1.582], [3.075, 6.784, 9.824], [5.302, 3.41, 3.062], [3.282, 0.864, 3.717], [7.555, 4.733, 5.056], [7.73, 9.095, 2.076], [9.654, 7.389, 5.103], [1.66, 7.171, 6.741], [10.6, 3.919, 3.195], [5.307, 7.042, 4.28], [10.91, 4.615, 6.481], [7.094, 7.567, 7.163], [5.774, 8.984, 10.338], [9.242, 10.574, 7.095], [10.501, 7.852, 1.55], [2.077, 6.179, 2.381], [10.727, 2.414, 8.808]], "O": [[3.882, 4.884, 9.272], [5.715, 0.23, 10.456], [6.959, 3.338, 9.719], [6.223, 5.226, 3.396], [7.206, 5.241, 0.784], [0.929, 3.077, 5.622], [4.173, 5.517, 5.225], [1.409, 8.226, 2.133], [10.498, 1.078, 7.278], [5.621, 8.434, 5.75], [10.396, 6.949, 10.709], [5.486, 9.678, 1.337], [6.815, 2.822, 4.56], [0.32, 3.2, 1.18], [7.87, 0.138, 5.502], [5.271, 6.95, 10.911], [5.266, 0.797, 4.396], [3.425, 8.773, 10.551], [7.981, 1.192, 0.417], [6.905, 2.335, 7.054], [7.181, 0.044, 2.584], [1.992, 5.143, 6.801], [9.444, 3.722, 7.665], [8.126, 6.645, 8.831], [8.956, 8.589, 6.994], [1.706, 10.879, 0.187], [5.959, 8.966, 8.32], [1.797, 1.905, 8.439], [3.998, 7.114, 2.511], [10.572, 6.555, 7.077], [9.622, 4.958, 4.801], [9.753, 10.331, 1.426], [2.738, 8.709, 5.897], [0.896, 4.087, 9.493], [10.186, 1.932, 3.946], [1.347, 1.082, 2.526], [8.2, 0.31, 8.829], [6.187, 2.488, 1.421], [3.909, 7.16, 7.856], [6.486, 7.481, 2.433], [10.814, 10.149, 5.189], [4.353, 2.046, 8.942], [9.237, 8.163, 3.129], [4.323, 0.896, 1.797], [1.355, 7.784, 8.788], [7.622, 6.816, 5.254], [9.358, 4.164, 10.346], [2.653, 2.408, 0.284], [3.468, 2.913, 3.685], [5.271, 0.351, 6.924], [0.662, 7.314, 4.771], [3.136, 10.39, 8.15], [8.763, 3.184, 2.24], [10.787, 5.716, 1.955], [6.645, 5.134, 7.147], [3.884, 3.106, 6.525], [1.997, 5.796, 0.306], [3.074, 9.926, 3.371], [2.425, 0.683, 5.622], [4.533, 4.759, 1.475], [7.829, 9.182, 10.973], [10.49, 9.72, 9.343], [10.664, 1.284, 10.622], [1.509, 4.766, 3.693]], "Sn": [[8.013, 4.677, 8.661], [9.151, 10.739, 10.528], [4.298, 9.073, 7.104], [3.38, 1.24, 7.31], [0.073, 5.04, 0.063], [2.666, 4.044, 5.159], [7.903, 3.318, 0.494], [2.823, 3.268, 9.521]], "W": [[5.951, 0.581, 1.196], [1.179, 1.51, 0.816], [5.742, 6.08, 1.403], [6.487, 1.252, 5.636]]}}, "run_times": ["r²SCAN response to a field in our DFT code, 4 runs (99 to 103 atoms): 29 to 35 s each on one H100."]}